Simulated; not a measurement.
{"what": "The least recoil energy that knocks Ga(OH) off a surface, as in sputtering and in the ion step of plasma atomic layer etching", "surface": "GaN(10-10), with one OH on each top Ga and one H on each top N", "kick": "It's given to the group Ga(OH), led by its Ga, along the outward normal. All its atoms get the same velocity, whereas a real collision usually hits one. Of a recoil of the Ga alone, only 80% would be the motion of the group as a whole, so its threshold could be quite different.", "series": "Other records change the material, its ending, the modifier, its coverage, the kicked atoms or the angle.", "method": "Born–Oppenheimer molecular dynamics in plane-wave PAW DFT, with r²SCAN in VASP, a cutoff of 400 eV and no dipole correction. It has Γ alone, Gaussian smearing of 0.08 eV, whose free energy it follows, and the PAW files Ga_d, H, N and O.", "search": "The kicked atoms are given one common velocity, and the rest start still, at 0 K. Velocity Verlet moves them on VASP's forces, with no thermostat and a time step that keeps each move under about 0.1 Å. As bonds stretch, the electrons are solved again from spin-polarised starts, and a lower state is taken. A trial near the threshold then goes back to about where that state became the lower. The energy that it still gains is added to the outward motion of the kicked atoms and their ligands. A trial ends once the leading atom has turned back, or has come clear, with whatever it carries, by 2.5 Å more than the covalent radii's sum and at least 4 Å, or by 0.8 Å less once it's over the whole slab and pulled by under 0.2 eV/Å. One that does neither in 1.6 ps or 700 steps, or that nears the slab's next image, counts as not leaving. One that is clear counts as leaving if it has energy to spare. That is its kinetic energy along the normal, less the binding that remains and the numerical drift of the total energy, of which a hot molecule, or one with atoms that weren't kicked, is charged only its rise's share. The binding comes from the slab and the fragment calculated apart, each neutral and as it stands. Kicks are tried until one that takes it off and one that doesn't lie within 6%. That assumes that a stronger kick never does less, which can fail where the atom runs into others or can take them with it. Where that seemed likely, a weaker kick was tried too.", "limits": "This is one site and one direction, and counts only the first flight. What leaves is taken to be neutral, and the electrons stay in their lowest state that was found. Their total spin is free to change, which a real flight may be too quick for, and would then cost more. There are no vibrations, which would spread the threshold, and no spin–orbit coupling, which would lower it for a heavy open-shell atom. It isn't the ion energy at which sputtering begins, since an ion passes on only part of its energy, and that has to be turned outwards.", "check_against_measurements": "Three thresholds in r²SCAN were checked against electron-beam damage. A threshold's largest part is the energy to free an atom, which was checked by 24 elements' cohesive energies, without zero-point or spin–orbit terms. In r²SCAN those are a mean of 0.36 eV (6%) off, and the differences between elements 0.51 eV (25%), of which 94% have the right sign. The three thresholds meet the marks that were set beforehand, and those differences miss theirs, of 20%. Neither check has a surface of this sort, so it's unchecked.", "slab": "Ga₄₈H₂₄N₄₈O₁₂, over 99 Å². The slab was cut from the bulk crystal, with 4 bilayers and the same ending on its back. That and the lowest 2 bilayers are held. The best arrangements from annealing with the learned potential PET-MAD-S were at most 0.01 eV lower in DFT. Its lattice is r²SCAN+rVV10's, from our DFT code. Its free atoms were relaxed in r²SCAN in VASP, to a largest force of 0.02 eV/Å.", "threshold_in_r²SCAN": {"eV": 11.7, "between_eV": [11.43, 12.06], "found": "as the middle of those two kicks, to within 2.7%", "the_Ga_leaves_just_above_it_as": "Ga(OH)", "ratio_to_the_frozen_removal_energy": 1.6}, "the_kicked_atoms": {"about": "In r²SCAN, before the kick. Bonds are judged by distance, up to 1.25 times the covalent radii's sum, but none is counted between a compound's cations, and only one for an H on a non-metal. Bader's charges scatter by about 0.1 e between like atoms.", "kicked_mass_Da": 86.7, "depth_of_the_Ga_under_the_highest_atom_Å": 2.15, "bonds_to_the_rest_Å": {"Ga–N": [1.94, 1.95, 1.95]}, "bonds_within_the_group_Å": {"Ga–O": [1.83], "O–H": [0.97]}, "Bader_charges_e": {"the_kicked_Ga": 1.69, "the_whole_group": 1.03, "mean_of_the_atoms_that_hold_it": {"N": -1.58}}, "the_slab's_gap_on_these_k_points_eV": 2.89}, "frozen_removal_energy": {"about": "The energy to take the kicked atoms far away with every atom frozen, theirs and the slab's, as single points on the r²SCAN structure. The slab and the free atoms are each neutral, and each the lowest that a few starting spins led to. The other methods start from r²SCAN's electronic states, and only rVV10 has long-range dispersion. Nothing relaxes, so it's more than a desorption energy.", "eV": {"r²SCAN": 7.36, "r²SCAN+rVV10": 7.71, "PBEsol": 7.39, "RPBE": 5.83, "HSE06": 7.49}, "the_methods": "agree that it costs energy", "spread_eV": 1.89, "spread_%_of_r²SCAN's": 25.6, "moments_in_r²SCAN_μB": {"free Ga(OH)": 0, "the slab that is left": 2.0}}, "trials_in_r²SCAN": [{"kick_eV": 10.6, "outcome": "the Ga turned back", "after_fs": 145, "steps_calculated": 97, "highest_rise_of_the_group's_centre_Å": 2.62, "drift_of_the_total_energy_%_of_the_kick": 2.0}, {"kick_eV": 11.43, "outcome": "the Ga turned back", "after_fs": 151, "steps_calculated": 101, "highest_rise_of_the_group's_centre_Å": 2.88, "drift_of_the_total_energy_%_of_the_kick": 2.2}, {"kick_eV": 12.06, "outcome": "Ga(OH) leaves", "after_fs": 166, "steps_calculated": 111, "highest_rise_of_the_group's_centre_Å": 3.89, "kinetic_energy_along_the_normal_eV": 0.89, "binding_that_remains_eV": 0.1, "spare_eV": 0.75, "gained_by_changes_of_spin_state_eV": 0.01, "drift_of_the_total_energy_%_of_the_kick": 0.9}, {"kick_eV": 13.25, "outcome": "Ga(OH) leaves", "after_fs": 126, "steps_calculated": 85, "highest_rise_of_the_group's_centre_Å": 4.0, "kinetic_energy_along_the_normal_eV": 2.44, "binding_that_remains_eV": 0.07, "spare_eV": 2.29, "gained_by_changes_of_spin_state_eV": 0.02, "drift_of_the_total_energy_%_of_the_kick": 1.2}], "the_slowest_flight_that_left": {"about": "In r²SCAN, after the kick of 12.06 eV. The rise, the kinetic energy and the pull are along the normal, for the centre of mass of the kicked atoms with any ligands that hung on them, less any that have broken away. Their moment is that within the PAW spheres, which hold only part of it.", "columns": ["fs", "rise_Å", "kinetic_energy_eV", "the_cell's_potential_energy_eV", "pull_back_eV_per_Å", "moment_μB"], "rows": [[10.3, 0.52, 10.71, 1.25, 4.51, 0.0], [20.8, 1.0, 8.21, 3.47, 5.55, 0.0], [34.3, 1.52, 5.31, 6.09, 5.19, 0.0], [50.8, 2.02, 3.07, 7.61, 3.77, 0.0], [73.3, 2.53, 1.67, 9.0, 2.36, 0.21], [103.3, 3.01, 0.88, 8.6, 0.72, 0.33], [139.3, 3.51, 0.89, 8.72, -0.18, 0.0]], "hardest_pull_eV_per_Å": 5.68, "at_a_rise_of_Å": 1.19, "as_Ga(OH)_comes_clear": {"angle_from_the_normal_deg": 42, "kinetic_energy_of_its_sideways_motion_eV": 0.73, "kinetic_energy_of_its_rotation_and_vibration_eV": 0.02, "kinetic_energy_of_the_slab_eV": 1.92, "largest_move_of_an_atom_of_the_slab_Å": 1.44}}, "tests_of_the_method": {"The frozen removal energy in r²SCAN on a shifted 2×2 mesh": {"eV": 7.42, "difference_eV": 0.06, "difference_%": 0.9}}, "structure": {"about": "In Å, with atoms counted from 0.", "cell": [[10.845, 0.0, 0.0], [-4.937, 9.095, 0.0], [0.0, 0.0, 27.5]], "symbols": ["Ga", "Ga", "Ga", "Ga", "Ga", "Ga", "N", "N", "N", "N", "N", "N", "Ga", "Ga", "Ga", "Ga", "Ga", "Ga", "N", "N", "N", "N", "N", "N", "Ga", "Ga", "Ga", "Ga", "Ga", "Ga", "N", "N", "N", "N", "N", "N", "Ga", "Ga", "Ga", "Ga", "Ga", "Ga", "N", "N", "N", "N", "N", "N", "Ga", "Ga", "Ga", "Ga", "Ga", "Ga", "N", "N", "N", "N", "N", "N", "Ga", "Ga", "Ga", "Ga", "Ga", "Ga", "N", "N", "N", "N", "N", "N", "Ga", "Ga", "Ga", "Ga", "Ga", "Ga", "N", "N", "N", "N", "N", "N", "Ga", "Ga", "Ga", "Ga", "Ga", "Ga", "N", "N", "N", "N", "N", "N", "O", "H", "O", "H", "O", "H", "O", "H", "O", "H", "O", "H", "H", "H", "H", "H", "H", "H", "O", "H", "O", "H", "O", "H", "O", "H", "O", "H", "O", "H", "H", "H", "H", "H", "H", "H"], "positions": [[4.208, 2.245, 4.147], [1.739, 6.793, 4.147], [7.0, 3.761, 4.147], [4.531, 8.308, 4.147], [-1.053, 5.277, 4.147], [1.416, 0.73, 4.147], [3.274, 3.957, 4.214], [0.806, 8.505, 4.213], [6.067, 5.473, 4.214], [8.535, 0.926, 4.213], [-1.986, 6.989, 4.214], [0.482, 2.442, 4.213], [4.343, 5.32, 5.089], [6.812, 0.773, 5.089], [-3.71, 6.836, 5.089], [-1.241, 2.288, 5.089], [-0.918, 8.352, 5.089], [1.551, 3.804, 5.089], [3.421, 7.019, 5.089], [5.89, 2.471, 5.09], [-4.632, 8.535, 5.089], [-2.163, 3.987, 5.09], [3.098, 0.956, 5.089], [0.629, 5.503, 5.089], [5.586, 3.032, 6.918], [3.117, 7.58, 6.917], [-2.467, 4.548, 6.918], [0.002, 0.001, 6.917], [0.325, 6.064, 6.917], [2.794, 1.516, 6.917], [4.656, 4.746, 6.915], [7.124, 0.199, 6.915], [-3.397, 6.262, 6.915], [-0.929, 1.715, 6.915], [-0.605, 7.778, 6.915], [1.864, 3.231, 6.915], [5.748, 6.064, 7.838], [8.216, 1.518, 7.838], [-2.306, 7.58, 7.837], [0.163, 3.033, 7.837], [5.424, 0.001, 7.837], [2.955, 4.549, 7.837], [4.817, 7.778, 7.839], [7.285, 3.231, 7.84], [1.702, 0.199, 7.839], [-0.767, 4.746, 7.839], [4.494, 1.715, 7.839], [2.025, 6.262, 7.839], [6.984, 3.785, 9.683], [4.516, 8.332, 9.682], [-1.068, 5.301, 9.682], [1.4, 0.753, 9.682], [1.724, 6.817, 9.682], [4.192, 2.269, 9.682], [6.052, 5.502, 9.678], [8.521, 0.954, 9.677], [-2.001, 7.017, 9.677], [0.468, 2.47, 9.677], [0.791, 8.533, 9.677], [3.26, 3.986, 9.677], [-3.7, 6.816, 10.609], [-1.231, 2.269, 10.609], [-0.907, 8.332, 10.609], [1.561, 3.784, 10.609], [6.822, 0.753, 10.609], [4.353, 5.3, 10.61], [-4.631, 8.534, 10.613], [-2.162, 3.986, 10.613], [3.099, 0.954, 10.613], [0.63, 5.502, 10.613], [5.891, 2.47, 10.614], [3.422, 7.018, 10.613], [-2.476, 4.566, 12.443], [-0.007, 0.018, 12.443], [0.317, 6.081, 12.443], [2.785, 1.534, 12.442], [3.108, 7.597, 12.443], [5.577, 3.05, 12.443], [-3.4, 6.265, 12.444], [-0.932, 1.717, 12.444], [-0.608, 7.78, 12.444], [1.86, 3.233, 12.444], [7.121, 0.201, 12.445], [4.652, 4.748, 12.446], [-2.296, 7.555, 13.389], [0.172, 3.007, 13.389], [0.496, 9.07, 13.39], [2.964, 4.522, 13.39], [8.225, 1.491, 13.389], [5.757, 6.039, 13.39], [1.716, 0.176, 13.326], [-0.753, 4.723, 13.326], [4.508, 1.691, 13.326], [2.04, 6.238, 13.327], [7.3, 3.207, 13.327], [4.832, 7.754, 13.326], [-2.067, 6.862, 15.067], [-1.344, 7.306, 15.539], [0.403, 2.315, 15.067], [1.127, 2.759, 15.537], [0.726, 8.378, 15.068], [1.448, 8.823, 15.539], [3.191, 3.828, 15.068], [3.91, 4.273, 15.543], [8.456, 0.799, 15.068], [9.179, 1.244, 15.538], [5.992, 5.349, 15.068], [6.718, 5.793, 15.534], [1.505, 0.535, 14.267], [-0.963, 5.082, 14.268], [4.297, 2.05, 14.268], [1.829, 6.598, 14.268], [7.09, 3.567, 14.268], [4.621, 8.114, 14.268], [4.667, 1.692, 2.474], [3.904, 1.334, 2.0], [2.197, 6.238, 2.474], [1.434, 5.881, 2.001], [7.458, 3.207, 2.474], [6.695, 2.85, 2.001], [4.99, 7.754, 2.474], [4.227, 7.397, 2.0], [-0.595, 4.723, 2.474], [-1.358, 4.366, 2.001], [1.875, 0.176, 2.474], [-3.826, 8.913, 2.0], [3.094, 4.317, 3.27], [0.626, 8.865, 3.27], [5.886, 5.833, 3.27], [8.355, 1.286, 3.27], [-2.167, 7.349, 3.27], [0.302, 2.801, 3.27]], "held_atoms": [0, 1, 2, 3, 4, 5, 6, 7, 8, 9, 10, 11, 12, 13, 14, 15, 16, 17, 18, 19, 20, 21, 22, 23, 24, 25, 26, 27, 28, 29, 30, 31, 32, 33, 34, 35, 36, 37, 38, 39, 40, 41, 42, 43, 44, 45, 46, 47, 114, 115, 116, 117, 118, 119, 120, 121, 122, 123, 124, 125, 126, 127, 128, 129, 130, 131], "kicked_atoms": [84, 96, 97], "direction_of_the_kick": [0, 0, 1], "moves_of_over_0.2_Å_by_the_end_of_the_trial_at_12.06_eV": {"N 78": [-0.36, -0.33, -0.18], "N 80": [0.43, 0.09, -0.22], "Ga 84": [-0.3, 1.45, 3.88], "Ga 85": [0.08, -0.12, 0.15], "Ga 86": [-0.01, -0.02, 0.23], "Ga 89": [-0.09, -0.06, 0.2], "O 96": [-0.47, 1.6, 3.94], "H 97": [-0.39, 1.0, 3.99], "O 98": [-0.16, 0.49, 0.29], "H 99": [0.0, -0.11, 0.17], "O 100": [-0.36, 0.0, 0.27], "H 101": [-0.38, -0.09, 0.36], "O 106": [-0.09, 0.12, 0.31], "H 107": [0.02, -0.69, 0.13], "H 108": [0.61, -1.14, -0.65], "H 112": [0.08, -0.22, 0.11]}}, "run_times": ["r²SCAN relaxation in VASP (132 atoms): 1,054 s on 32 vCPUs (Intel Xeon).", "single point in VASP (r²SCAN), 6 runs (129 to 132 atoms): 94 to 1,379 s each on 32 vCPUs (AMD EPYC).", "single points of a free atom or molecule in VASP, in several spin states (r²SCAN), 3 runs (3 atoms): 54 to 67 s each on 16 vCPUs (AMD EPYC, Intel Xeon).", "a leg of a r²SCAN trajectory in VASP, 12 runs (132 atoms): 725 to 5,146 s each on 32 vCPUs (AMD EPYC, Intel Xeon).", "single points in VASP (r²SCAN, r²SCAN+rVV10, PBEsol, RPBE), 2 runs (129 to 132 atoms): 192 to 508 s each on 32 vCPUs (AMD EPYC, Intel Xeon).", "single points of a free atom or molecule in VASP, in several spin states (r²SCAN, r²SCAN+rVV10, PBEsol, RPBE) (3 atoms): 92 s on 16 vCPUs (Intel Xeon).", "r²SCAN single point in VASP, with Bader's charges by critic2 (132 atoms): 178 s on 32 vCPUs (AMD EPYC).", "single points in VASP (r²SCAN, HSE06), 2 runs (129 to 132 atoms): 958 to 1,764 s each on 32 vCPUs (Intel Xeon).", "single points of a free atom or molecule in VASP, in several spin states (r²SCAN, HSE06) (3 atoms): 94 s on 16 vCPUs (Intel Xeon)."]}